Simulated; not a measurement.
{"formula": "CaW2O6", "space_group": "C2/m", "property": "band gap and magnetic moments under pressure", "method": {"name": "r²SCAN+U (U = 3 eV on W), from cells of slightly less and more volume with the shape and atoms relaxed, at 0 K", "program": "dft", "known_error": "In our tests of r²SCAN on nine mostly stiff crystals without moments, the gap's dE/d ln V was on average 1.0 eV from the measured one and its dE/dP 7 meV per GPa, though a soft crystal's error per GPa can be many times that, and those tests say nothing of a magnet's slopes."}, "notes": ["The slopes leave out spin–orbit coupling, which can change them.", "The remaining notes are on the crystal's structure and ground state.", "The gap in r²SCAN+U may be too narrow, but a U on Mo or W can also open a gap in a crystal that is really a metal.", "The magnetic orders were compared without spin–orbit coupling, which is strong on W, and can change which is lowest.", "r²SCAN+U can choose the wrong magnetic order, or give one to a crystal that really has none.", "A U can give moments to a compound with one d electron that really has none, as it does the metal SrVO₃, and VO₂, whose ions really pair.", "With a U, an order of the d orbitals can distort a crystal far more than it really does."], "caution": "The crystal's structure or ground state is in some doubt; see the notes after the results.", "structure": {"cell": {"a": 5.1, "b": 9.525, "c": 4.907, "beta": 91.25}, "sites": [["Ca", "2a", 0, 0, 0], ["W", "4h", 0, 0.3407, 0.5], ["O", "4i", 0.3701, 0, 0.7177], ["O", "8j", 0.1894, 0.182, 0.2867]], "relaxed_in": "r²SCAN+U (U = 3 eV on W)", "starting_structure": "a calculated one from the Alexandria database"}, "values": {"gap_slope_with_pressure_meV_per_GPa": -15.1, "gap_slope_with_log_volume_eV": 1.41, "least_direct_gap_slope_with_log_volume_eV": 1.39, "log_moment_slope_with_log_volume": 0.11, "hydrostatic_bulk_modulus_GPa": 93.6}, "ground_state": {"method": "r²SCAN+U", "program": "dft", "energy_above_hull_meV_per_atom": 84, "band_gap_eV": 1.95, "band_gap_with_spin_orbit_eV": 1.94, "magnetic_order": "ferromagnetic", "kind_of_order_is_decided_in_this_method": false}, "notes_on_the_results": {"notes": ["With 2% less and more volume (steps of 0.02 in ln V), and the shape and atoms relaxed, in the same magnetic order, the pressure changes by +1.97 and −1.78 GPa, which is a bulk modulus of 93.6 GPa. Each 1% of volume changes a by 0.13%, b by 0.13% and c by 0.74%, and the angles too.", "The r²SCAN+U gap changes by −29 meV when squeezed and by +27 meV when stretched, so dE/d ln V is 1.41 eV and dE/dP is −15.1 meV per GPa.", "The least direct gap changes by −29 meV when squeezed and by +27 meV when stretched, so its dE/d ln V is 1.39 eV and its dE/dP is −14.8 meV per GPa.", "The integral of the spin density's size, which is 0.24 μB per atom, changes by −0.22% when squeezed and by +0.22% when stretched, so d ln m/d ln V is 0.11. The net moment doesn't change.", "The remaining notes are on the crystal's structure and ground state.", "The crystal's relaxation began in space group P-31m with 9 atoms in the primitive cell, and didn't keep that symmetry.", "The magnetic order is undecided, since an order that lay near or below parallel spins in rougher runs has no final run on this structure.", "A U works against bonds between atoms of Mo or W, and favours moments in their place: in our tests with r²SCAN, it removed the pairs of MoO₂'s measured structure, and took the real La₂Mo₂O₇ from 9 to 67 meV per atom above the hull. Here such atoms have moments and lie near enough to bond, so those moments, the structure and any gap may be false, and the crystal may seem more stable than it is."]}, "run_times": {"this_property": ["r²SCAN+U relaxation in a fixed cell, 7 runs (18 atoms, 180 k-points, spin-polarised): from 25 s (1 step) to 67 s (6 steps) on 16 vCPUs (AMD EPYC), summing to 5.4 min.", "r²SCAN+U single point, 3 runs (9 atoms, 320 k-points, spin-polarised): 10 to 13 s each on 16 vCPUs (AMD EPYC), summing to 34 s.", "r²SCAN+U single point with band energies, 3 runs (9 atoms, 320 k-points, bands at 71 k-points, spin-polarised): 13 to 14 s each on 16 vCPUs (AMD EPYC), summing to 40 s.", "Together these used 1.8 vCPU-hours."]}}